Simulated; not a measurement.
{"formula": "BiSeBr", "space_group": "P6_3mc", "property": "effective masses", "method": {"name": "r²SCAN+rVV10 without spin–orbit coupling or phonons, as the bare bands' conductivity masses, averaged over each edge's carriers at 300 K", "program": "The DFT code and BoltzTraP2 26.3.1"}, "notes": ["A carrier's mass is the harmonic mean over directions.", "The distance to the next band is the least at one k-point, among the states within 0.1 eV of the edge.", "Spin–orbit coupling on its heavy atoms can change the masses markedly.", "Coordinates of k are in the reciprocal axes of the conventional cell.", "The remaining notes are on the crystal's structure and ground state.", "Without spin–orbit coupling, the gap in r²SCAN+rVV10 of a compound of Pb, Bi or Po can be far wider than the real one, as it is in PbTe and Bi₂Te₃.", "With spin–orbit coupling a gap in r²SCAN+rVV10 is usually too narrow, so it needn't be nearer the real one than the gap without."], "caution": "Some of these results are doubtful; see the notes after them.", "structure": {"cell": {"a": 4.126, "c": 12.862}, "sites": [["Bi", "2b", "1/3", "2/3", 0], ["Se", "2b", "1/3", "2/3", 0.3801], ["Br", "2a", 0, 0, 0.1501]], "relaxed_in": "r²SCAN+rVV10", "starting_structure": "a calculated one from the Alexandria database"}, "values": {"electron_mass_mₑ": 0.37, "electron_masses_by_direction_mₑ": {"in the ab plane": 0.27, "along c": 1.4}, "electron_density_of_states_mass_mₑ": 0.45, "effective_density_of_conduction_states_at_300_K_per_cm3": 7.6e+18, "conduction_bottom_at": "Γ", "distance_to_the_next_conduction_band_eV": 0.08, "hole_mass_mₑ": 1.1, "hole_masses_by_direction_mₑ": {"in the ab plane": 1.2, "along c": 0.93}, "hole_density_of_states_mass_mₑ": 2.3, "effective_density_of_valence_states_at_300_K_per_cm3": 8.9e+19, "valence_top_at": "near k = (0.07, 0, 0)", "distance_to_the_next_valence_band_eV": 0.23}, "ground_state": {"method": "r²SCAN+rVV10", "program": "dft", "energy_above_hull_meV_per_atom": 7, "magnetic_order": "none"}, "notes_on_the_results": {"notes": ["The remaining notes are on the crystal's structure and ground state.", "The crystal lies 7 meV per atom above another structure of this formula, one from the Materials Project in space group Pnma."], "on_the_method": {"known_error": "Spin–orbit coupling takes much of this crystal's gap, so these masses can be far off, which our tests don't cover."}}, "run_times": {"this_property": ["r²SCAN+rVV10 single point with band energies, 5 runs (6 atoms, 72 k-points): from 12 s (bands at 1 k-point) to 32 s (bands at 91 k-points) on 4 vCPUs (Intel Xeon), summing to 97 s.", "r²SCAN+rVV10 single point with band energies, 2 runs (6 atoms, 72 k-points, bands at 320 k-points): 13 to 16 s each on 16 vCPUs (Intel Xeon).", "BoltzTraP2, band interpolation and Boltzmann transport (6 atoms, 4 bands, 261 irreducible k-points): 28 s on 4 vCPUs (AMD EPYC).", "Together these used 16 vCPU-minutes."]}}